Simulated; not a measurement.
{"formula": "SrAuGa", "space_group": "P-6m2", "property": "Mössbauer parameters", "of": {"nucleus": "197Au"}, "method": {"name": "r²SCAN", "program": "dft", "known_error": "Those of linear gold(I) were 11 to 38% too small, and those of square-planar gold(III) up to 1.9 mm/s off, most of all where the measured one is near zero."}, "notes": ["Spin–orbit coupling is left out, which can move the gradients at and beside Au. In our tests it moved some heavy elements' by next to nothing, and Bi's in Bi₂Se₃ by over half.", "The line was fitted to shifts from −1.47 to +2.45 mm/s, so one outside that range may be further off."], "values": {"sites": {"Au": {"isomer_shift_mm_per_s": null, "quadrupole_splitting_mm_per_s": 4.02, "Vzz_1e21_V_per_m2": 37.9, "asymmetry": 0, "Vzz_axis": "along c"}}}, "structure": {"cell": {"a": 4.547, "c": 4.205}, "sites": [["Sr", "1a", 0, 0, 0], ["Au", "1d", "1/3", "2/3", 0.5], ["Ga", "1f", "2/3", "1/3", 0.5]], "relaxed_in": "r²SCAN", "starting_structure": "a calculated one from the Alexandria database"}, "ground_state": {"method": "r²SCAN", "program": "dft", "energy_above_hull_meV_per_atom": 11, "magnetic_order": "none"}, "notes_on_the_results": {"notes": ["The parameters are for atoms at rest. Velocities are for the γ ray of 77.3 keV. The splitting has the sign of eQVzz, for the ground level's tabulated quadrupole moment Q of +547 mb (Stone, IAEA, INDC(NDS)-0833, 2021).", "At Au the isomer shift comes out as +5.31 mm/s.", "By Löwdin's projections in the DFT code, Au's d orbitals hold 9.61 electrons, and dxy + dx²−y² − (dxz + dyz)/2 − dz² is −0.07, with z along the axis of Vzz. These counts move charge from anions to cations, so they compare only between sites with like neighbours, and to about 0.03 electron. A positive imbalance makes Vzz more positive, but uneven p orbitals, which aren't counted, often outweigh it.", "The isomer shift is against a source in Pt, from the density at the nucleus by a straight line that is fitted to the measured shifts of 12 sites. It misses those by nearly a fifth of their range, so the shift isn't given as a value.", "The remaining notes are on the crystal's structure and ground state.", "The crystal lies 11 meV per atom above another structure of this formula, one from OQMD in space group Imm2."]}, "run_times": {"this_property": ["r²SCAN single point with electric field gradients (3 atoms, 16,875 k-points): 2.0 min on 4 vCPUs (Intel Xeon).", "r²SCAN single point with electric field gradients on a coarser k-mesh as a check (3 atoms, 6,480 k-points): 27 s on 4 vCPUs (Intel Xeon).", "r²SCAN single point (3 atoms, 3,600 k-points): 20 s on 4 vCPUs (AMD EPYC).", "Together these used 11 vCPU-minutes."]}}